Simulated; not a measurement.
{"film": "amorphous MgSiO₃", "guest": "Ga", "charge": "+1", "method": "Plane-wave PAW DFT in our DFT code, at Γ, in fixed periodic cells with one added atom of the guest. Many starts were proposed by a learned potential, and r²SCAN found every structure here, with a cutoff of 330 eV, coarse grids and a held total spin. Energies are single points at those structures, with a free spin and the program's search for lower electronic states, in r²SCAN, r²SCAN+rVV10 and PBEsol at 570 eV, and in HSE06 and DD-PBE0 at 510 eV. (The cutoffs are smooth, and the program's warnings quote their upper ends, 10% higher.) Another method may prefer another site, spin or path than r²SCAN's. DD-PBE0 is PBE0 with 1/ε∞ of exact exchange, here 0.4. A full shell with a wide gap was tested for a magnetic state only in r²SCAN. There is no spin–orbit coupling, and no thermal or zero-point term. A cell's highest filled and lowest empty Kohn–Sham levels are given where they lie at the guest, shifted for its images, which can put them outside the gap.", "cells": "The film is modelled by 5 periodic cells, with no surface, which were chosen from 8 for a low energy and a wide gap. They were quenched from the melt, with springs to keep hot anions from pairing: 5 by the learned potential NEP89, under 1 GPa, at a median of about 9 K/ps. The learned potential PET-MAD-S 1.6 then annealed each briefly and kept whichever of 210 or more local disturbances lowered it, and r²SCAN+rVV10 relaxed it to zero stress. This record uses 2 of them.", "check_against_measurements": "This film and charge haven't been checked. In the method's main check, which it missed, singly charged ions' barriers in SiO₂ and As₂Se₃ were about a quarter too low. Six looser comparisons were from 56% too low to 31% too high, and four disputed or doubtful measurements were missed by factors of 2 to 9.", "known_errors": "Cells' barriers scatter by a median 21% of their mean. A missed chain leaves a barrier too high, and a missed site too low. Searched twice as hard from another seed, 11 barriers under 2.8 eV moved by a mean of 7% (37% at worst). Higher ones are usually too high: 11 moved by a mean of 12% (39% at worst), mostly downwards. The RPA, at r²SCAN's structures, differed from 113 full shells' barriers by a mean of 4%, and VASP's r²SCAN from 14 barriers by 1%. In cells four times as large, 9 barriers at charge +1 moved by a mean of 1.4%, and 3 other saddles weren't found again. Real films have rarer and deeper traps, and other defects, than a few small cells do.", "film_alone": {"atoms_in_a_cell": {"Mg": 22, "O": 66, "Si": 22}, "density_g_per_cm3": 2.81, "r²SCAN_permittivity_at_Γ_as_a_median_of_three_cells": {"static": 7.14, "optical": 2.53}, "gap_at_Γ_eV": {"r²SCAN": 4.49, "r²SCAN+rVV10": 4.39, "PBEsol": 3.8, "HSE06": 5.57, "DD-PBE0": 7.84}}, "definitions": "A cell's barrier is the highest top on the lowest chain of hops found that takes the guest from its lowest site to a site at least 10 Å away, and counts from the lowest site. The search, in r²SCAN, pulled the guest from the low sites in many directions, ran elastic bands between some of them, converged the saddles that mattered, and relaxed to both sides of each. The other methods were run only at the first site and r²SCAN's one or two highest tops, so they can miss their own highest. It's that atom's own barrier, with no field and no other defect. The charge is the whole cell's, and the barrier has no correction for its images. The film's strain energy is that of its atoms as they stand, with the guest taken away, over the untouched film. Its lasting change compares the last site with the first, each emptied and relaxed. Two of the film's atoms count as bonded up to 0.33 Å over their covalent radii's sum, unless both are Si, Ge, B or P and they share two or more N, O or C neighbours. A bond is listed as broken or made only if their distance also changes by over 0.5 Å, and a metal's contacts with metals, Si or Ge aren't listed.", "this_charge's_mean_energy_over_the_stablest_at_mid-gap_eV": {"r²SCAN": 0.0, "HSE06": 0.3}, "mean_barrier_eV": {"r²SCAN": 2.48, "r²SCAN+rVV10": 2.48, "PBEsol": 2.34, "HSE06": 2.48, "DD-PBE0": 2.52}, "methods_spread_percent_of_r²SCAN's": 7, "methods_agree_on_the_cells'_order": false, "rates": {"about": "log₁₀ of the rate a second of such a move, from each method's mean barrier, with an assumed prefactor of 10¹³ a second, no field, and the film and the charge unchanged. An error of 0.2 eV is 1.5 powers of ten at 400 °C.", "100 °C": {"r²SCAN": -20.5, "r²SCAN+rVV10": -20.5, "PBEsol": -18.6, "HSE06": -20.5, "DD-PBE0": -21.0, "r²SCAN's_slowest_and_fastest_cells": [-21.1, -19.8]}, "400 °C": {"r²SCAN": -5.6, "r²SCAN+rVV10": -5.6, "PBEsol": -4.5, "HSE06": -5.6, "DD-PBE0": -5.9, "r²SCAN's_slowest_and_fastest_cells": [-5.9, -5.2]}}, "by_cell": {"cell 1": {"search": "5 paths that a learned potential proposed, 440 pulls and 19 bands met 101 sites and 43 converged saddles, in 13,710 force calls, of which the last 4,181 gained little or nothing.", "barrier_eV": {"r²SCAN": 2.52, "r²SCAN+rVV10": 2.53, "PBEsol": 2.4, "HSE06": 2.49, "DD-PBE0": 2.43}, "r²SCAN": {"lowest_site": {"film's_bonds_changed": {"broken": {"Mg–O": 1}, "made": {"Mg–O": 1}}, "neighbours_Å": "O 2.14, O 2.20", "guest's_Bader_charge_e": 0.77, "cell's_moment_μB": 0, "highest_filled_level": {"over_the_film's_valence_edge_eV": 0.61, "share_on_the_guest": 0.49}, "film's_strain_energy_eV": 0.89, "atoms_within_3.6_Å_of_the_guest_xyz": "O 1.92 0.93 -0.09; O 0.96 -1.96 0.31; O 1.03 -0.16 2.35; Mg 0.26 -2.00 2.07; O -1.44 -0.18 -2.56; O 0.26 2.94 0.61; O -1.40 0.74 2.57; Si 1.80 2.44 0.59; O -1.76 -2.04 1.69; Si 0.00 0.52 3.39; Mg 3.21 0.01 -1.29; Mg 2.95 0.30 1.82; Mg -2.90 -0.51 1.97; Si 1.91 -2.99 -0.44"}, "highest_top": {"distance_from_the_lowest_site_Å": 11.3, "film's_bonds_changed_since_then": {"broken": {"Mg–O": 4}, "made": {"Mg–O": 2}}, "neighbours_Å": "O 1.93, O 2.21, O 2.34, Mg 2.63", "guest's_Bader_charge_e": 0.75, "cell's_moment_μB": 0, "highest_filled_level": {"over_the_film's_valence_edge_eV": 1.01, "share_on_the_guest": 0.46}, "film's_strain_energy_eV": 3.6, "atoms_within_3.6_Å_of_the_guest_xyz": "O -0.87 1.40 1.00; O -0.80 1.14 -1.71; O 1.55 0.88 1.52; Mg -0.24 -2.30 -1.26; Si 0.50 2.12 1.54; O -2.88 -0.28 0.07; O -1.41 -2.54 0.28; O 0.22 -1.06 -2.81; O 1.68 -2.38 -0.88; Si -0.31 0.43 -3.06; Si -2.66 -1.70 0.83; Mg -2.13 2.31 -1.04; O -2.28 -1.14 2.35; Mg -2.40 1.18 2.28; Si 2.54 -2.46 0.45"}, "hops": [{"top_eV": 1.35, "neighbours_at_the_top_Å": "O 1.99, O 2.14, Mg 2.71", "next_site_eV": 1.2, "neighbours_there_Å": "O 1.92, O 2.13, Mg 2.64", "guest_moves_Å": 3.9, "film's_largest_move_Å": 1.5, "lesser_sites_passed": 7}, {"top_eV": 1.87, "neighbours_at_the_top_Å": "O 2.12, Mg 2.57", "next_site_eV": 0.24, "neighbours_there_Å": "O 1.95, O 2.26, Mg 2.83", "guest_moves_Å": 2.7, "film's_largest_move_Å": 1.0}, {"top_eV": 1.18, "neighbours_at_the_top_Å": "O 1.98", "next_site_eV": 0.58, "neighbours_there_Å": "O 2.08, O 2.25", "guest_moves_Å": 3.0, "film's_largest_move_Å": 0.5}, {"top_eV": 2.52, "neighbours_at_the_top_Å": "O 1.93, O 2.21, O 2.34, Mg 2.63", "next_site_eV": 1.75, "neighbours_there_Å": "O 1.93, O 1.99, O 2.12, Mg 2.66", "guest_moves_Å": 6.9, "film's_largest_move_Å": 2.6, "lesser_sites_passed": 7}], "film's_bonds_changed_at_the_end": {"broken": {"Mg–O": 8}, "made": {"Mg–O": 5}}, "lasting_change_in_the_film_eV": 0.2}}, "cell 2": {"search": "259 pulls and 12 bands met 97 sites and 23 converged saddles, in 10,518 force calls, of which the last 3,823 gained little or nothing.", "barrier_eV": {"r²SCAN": 2.43, "r²SCAN+rVV10": 2.43, "PBEsol": 2.28, "HSE06": 2.48, "DD-PBE0": 2.61}, "r²SCAN": {"lowest_site": {"film's_bonds_changed": {"broken": {"Mg–O": 9}, "made": {"Mg–O": 10}}, "neighbours_Å": "O 1.95", "guest's_Bader_charge_e": 0.8, "cell's_moment_μB": 0, "highest_filled_level": {"over_the_film's_valence_edge_eV": -0.02, "share_on_the_guest": 0.5}, "film's_strain_energy_eV": 0.15, "atoms_within_3.6_Å_of_the_guest_xyz": "O -0.64 -0.01 1.84; O 2.29 -1.56 -0.30; O 2.19 1.75 -0.63; Si -1.63 -1.25 2.23; O -1.09 -2.56 1.35; O -1.48 -2.00 -1.85; O -1.42 1.83 -2.19; Si 1.47 2.86 0.32; O 1.15 2.40 1.82; O 1.39 -1.28 -2.66; O 0.02 3.24 -0.44; Mg -0.68 1.85 2.71; Mg -2.60 -2.33 -0.20; Si 2.79 -1.27 -1.83; O -3.06 -1.09 1.48"}, "highest_top": {"distance_from_the_lowest_site_Å": 5.8, "film's_bonds_changed_since_then": {"broken": {"Mg–O": 5}, "made": {"Mg–O": 3}}, "neighbours_Å": "O 2.05, O 2.24, O 2.46, Mg 2.59", "guest's_Bader_charge_e": 0.72, "cell's_moment_μB": 0, "highest_filled_level": {"over_the_film's_valence_edge_eV": -0.02, "share_on_the_guest": 0.45}, "film's_strain_energy_eV": 2.29, "atoms_within_3.6_Å_of_the_guest_xyz": "O 1.23 1.64 0.04; O -1.10 1.56 1.18; O -0.13 0.69 -2.36; O 2.41 -0.66 0.03; Mg -0.42 -2.52 -0.42; O -2.42 -0.63 1.05; Si 2.64 0.89 -0.34; Mg -1.23 2.49 -0.53; O -1.04 -1.79 -2.16; Si -2.23 0.68 1.97; Si -0.27 -0.74 -3.12; Mg 0.67 2.69 1.78; O 1.62 -2.81 -1.05; Mg 1.22 2.17 -2.50; O -2.90 1.84 -0.93; O 2.84 0.98 -1.93"}, "hops": [{"top_eV": 0.37, "neighbours_at_the_top_Å": "O 1.94, Mg 3.12", "next_site_eV": 0.04, "neighbours_there_Å": "O 2.09, O 2.46", "guest_moves_Å": 3.0, "film's_largest_move_Å": 0.8, "lesser_sites_passed": 1}, {"top_eV": 2.43, "neighbours_at_the_top_Å": "O 2.05, O 2.24, O 2.46, Mg 2.59", "next_site_eV": 2.13, "neighbours_there_Å": "O 2.10, O 2.16, O 2.42, Mg 2.66", "guest_moves_Å": 4.4, "film's_largest_move_Å": 1.6}, {"top_eV": 2.35, "top_is": "a site with next to no barrier beside it", "neighbours_at_the_top_Å": "O 2.04, O 2.06, Mg 2.57, Si 2.88", "next_site_eV": 2.06, "neighbours_there_Å": "O 2.03, O 2.03, O 2.19, Mg 2.54, Mg 3.15", "guest_moves_Å": 2.4, "film's_largest_move_Å": 1.5, "lesser_sites_passed": 2}, {"top_eV": 2.38, "neighbours_at_the_top_Å": "O 1.93, O 2.10, O 2.46, Si 2.57, Mg 2.73", "next_site_eV": 1.7, "neighbours_there_Å": "O 1.92, O 2.01, O 2.07, O 2.27, Si 2.34", "guest_moves_Å": 1.4, "film's_largest_move_Å": 1.7, "lesser_sites_passed": 1}, {"top_eV": 2.27, "neighbours_at_the_top_Å": "O 1.96, O 2.05, O 2.20, Mg 2.57, Si 2.63", "next_site_eV": 2.04, "neighbours_there_Å": "O 2.12, O 2.16, O 2.23, Mg 2.53", "guest_moves_Å": 1.3, "film's_largest_move_Å": 1.1, "lesser_sites_passed": 1}], "film's_bonds_changed_at_the_end": {"broken": {"Mg–O": 7}, "made": {"Mg–O": 4}}, "lasting_change_in_the_film_eV": 0.05}}}, "run_times": ["further relaxations at one charge, in r²SCAN at the searches' cutoff, in our DFT code, 2 runs (111 atoms): 67 to 101 s each on one H100.", "a stretch of the search for hops, in r²SCAN at the searches' cutoff, in our DFT code, 3 runs (111 atoms): 304 to 990 s each on one H100.", "searches for saddles and their ends with a learned potential, and not DFT, 2 runs (111 atoms): 353 to 372 s each on one shared H100.", "saddles from proposed paths, in r²SCAN at the searches' cutoff, in our DFT code (111 atoms): 79 s on one H100.", "single points in r²SCAN, with the search for lower states, in our DFT code, 8 runs (110 to 111 atoms): 99 to 402 s each on 8 vCPUs (AMD EPYC 9755).", "single points in r²SCAN, then r²SCAN+rVV10, then PBEsol, with the search for lower states, in our DFT code, 5 runs (111 atoms): 90 to 125 s each on 8 vCPUs (AMD EPYC 9755).", "single points in HSE06, then DD-PBE0, with the search for lower states, in our DFT code, 2 runs (111 atoms): 22 to 35 s each on one H100.", "relaxations of the film with the guest taken out, in r²SCAN at the searches' cutoff, in our DFT code, 2 runs (110 atoms): 172 to 241 s each on 4 vCPUs (AMD EPYC 9755).", "single points in HSE06, then DD-PBE0, with the search for lower states, in our DFT code, 3 runs (111 atoms): 184 to 213 s each on 16 vCPUs (Intel Xeon 6975P-C)."]}